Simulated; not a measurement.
{"formula": "Ni3P", "space_group": "I-4", "property": "the elastic constants, and the bulk, shear and Young's moduli", "method": {"name": "small strains, starting from the crystal as relaxed in revTPSS", "program": "VASP 6.6.1", "run_in": "revTPSS", "as_run": ["VASP strained the relaxed crystal, in revTPSS."], "in_general": "The cell is strained slightly along each independent direction, its atoms are relaxed, and the elastic constants are read from the stresses, in the ground state's own method and magnetic order. The moduli are Hill's means for a dense polycrystal at 0 K. They say how a perfect crystal gives at first, and nothing of when it yields or breaks. Our DFT code, VASP or ABINIT gives the forces and stresses, and our own scripts fit the constants to them. Outside our DFT code they also relax the atoms, and they correct VASP's stress for its cutoff."}, "notes": ["VASP strained the relaxed crystal, in revTPSS."], "values": {"bulk_modulus_in_GPa": null, "shear_modulus_in_GPa": null, "Young's_modulus_in_GPa": null}, "structure": {"cell": {"a": 8.816, "c": 4.314}, "sites": [["Ni", "8g", 0.0322, 0.1348, 0.2269], ["Ni", "8g", 0.0769, 0.612, 0.0091], ["Ni", "8g", 0.1697, 0.7201, 0.4946], ["P", "8g", 0.0473, 0.2142, 0.7297]], "relaxed_in": "revTPSS", "starting_structure": "a measured one from the Crystallography Open Database"}, "notes_on_the_results": {"notes": ["Stiffness: no result. A strained cell's calculation didn't finish."]}, "run_times": {"this_calculation": ["The learned potential PET-OMat, finite-difference Hessian to precondition DFT's relaxation, 3 runs (16 atoms): 13 to 16 s each on 4 vCPUs (Intel Xeon), summing to 43 s.", "VASP, revTPSS relaxation in a fixed cell for the elastic constants, 2 runs (16 atoms, 13×13×13 k-mesh): 3.4 h (5 steps) and 4.9 h (4 steps) on 32 vCPUs (Intel Xeon).", "VASP, revTPSS relaxation in a fixed cell for the elastic constants, unfinished (16 atoms, 13×13×13 k-mesh): 10 h on 32 vCPUs (Intel Xeon).", "Together these used 586 vCPU-hours."]}}